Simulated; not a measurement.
{"material": "amorphous Ti₀.₈Zr₀.₂O₂ on GaAs", "family": "amorphous insulators on silicon, germanium and other cubic channels", "design": {"channel": "GaAs", "host": "Ti", "guest": "Zr", "share": 0.2, "nitrogen": 0}, "what": "one periodic stack of amorphous Ti₀.₈Zr₀.₂O₂ and GaAs(001), with two interfaces", "formula": "Ga48Ti36Zr9As40O102", "method": "A stack is periodic, with two abrupt interfaces on GaAs(001), and has no native oxide, interlayer, hydrogen or fixed charge. Both of the channel's faces end in Ga. The insulator has just enough extra anions to take the electrons of the faces' cut bonds. The insulator was melted and quenched between the faces by the learned potential PET-MAD, with every mass set to 25 u, under restraints that keep the channel whole, its back bonds free of anions, the anions apart and the film unpolarised. Then r²SCAN relaxed it for up to about eight steps at one k-point, with the channel's inner planes held, and lined up the two sides by the potentials at their atoms. The insulator's edges are medians over 6 cells of the glass alone, which PET-MAD quenched and r²SCAN relaxed. They are from PBE0 with 1/ε∞ of exact exchange, in one snapshot of PET-MAD's zero-point and 300 K vibrations. The channel's edges are HSE06's at r²SCAN's lattice, with the valence edge raised as spin–orbit coupling raises r²SCAN's. The code is our DFT code, but for the channel's lattice and spin–orbit shift and the glass's ε∞, which are VASP's.", "check_against_measurements": {"summary": "This method failed its check, against internal photoemission from one group on 12 channels and photoemission from seven groups on silicon. Between channels, a change in the insulator's conduction edge over the channel's valence edge was 0.68 eV off (root mean square), where 0.5 was allowed and predicting no change gives 0.70. A change of insulator was 0.69 eV off for electrons, against 0.64, and 0.87 for holes, against 0.92. Without silica, both were about twice as far off as predicting no change. Against internal photoemission, the conduction edges of insulators other than silica lay 0.5 eV too low on silicon, on average, and 0.5 eV too high on germanium. Barriers for holes were 0.7 eV too high on average, and Al₂O₃'s and HfO₂'s on silicon 0.9 to 2.3 eV too high. Nine of the alloy channels weren't compared, SiGe among them. The channel's gap, which the barrier for electrons subtracts, is unchecked, as are the density, the permittivity and the bonds.", "properties": {}}, "caveats": ["The potential feels no long-range field, and it sets where the ions near the interface end up, and so the interface's dipole. Melting eight pairs again in r²SCAN moved their mean barriers by up to 0.7 eV, and the standard errors leave that out.", "A stack has a gap if r²SCAN gives it over 0.3 eV at its one k-point. The others are averaged in, and the mean is unsound if they are the majority.", "By our own rule, a cell is partly crystallised if its cations' strongest Bragg peak is over half a perfect crystal's. Glassy ones have 0.15 to 0.4 of it, and some lie between.", "The hybrid's gaps of these glasses can miss those of real films by about 2 eV either way. Silica's is 9.9 eV against a measured 8.9 (Afanas'ev and Stesmans, 2000)."], "this_stack": {"electron_barrier_ev": 0.88, "hole_barrier_ev": 2.669, "r2scan_gap_at_one_k_point_ev": 1.445}, "mean_of_all_stacks": {"electron_barrier_ev": 0.721, "hole_barrier_ev": 2.827, "percent_with_a_gap": 100.0}, "partly_crystallised": false, "strongest_bragg_peak_of_the_cations": 0.352, "mean_atom_of_the_channel_faces": {"bonds_to_insulator_anions": 1.938, "bonds_to_insulator_cations": 0.062, "bonds_along_the_face": 0.0, "share_with_under_four_bonds": 0.062}, "largest_force_left_ev_angstrom": 0.113, "quench_ps": 13.8, "structure_from_learned_potential": {"lattice_angstrom": [[11.336, 0.0, 0.0], [0.0, 11.336, 0.0], [0.0, 0.0, 31.36]], "sites_fractional": [["Ga", 0.9718, 0.9434, 0.4577], ["Ga", 0.2725, 0.2331, 0.4526], ["Ga", 0.977, 0.47, 0.4481], ["Ga", 0.2523, 0.7553, 0.4607], ["Ga", 0.4647, 0.9682, 0.4507], ["Ga", 0.7743, 0.2416, 0.4616], ["Ga", 0.5395, 0.529, 0.4506], ["Ga", 0.7438, 0.7579, 0.4454], ["As", 0.1312, 0.3627, 0.4104], ["As", 0.3722, 0.1097, 0.4029], ["As", 0.117, 0.8552, 0.4085], ["As", 0.3752, 0.6251, 0.4118], ["As", 0.634, 0.3645, 0.4121], ["As", 0.8806, 0.1104, 0.4126], ["As", 0.6102, 0.8703, 0.4021], ["As", 0.8717, 0.619, 0.4064], ["Ga", 0.9993, 0.2431, 0.3642], ["Ga", 0.2393, 0.9896, 0.3616], ["Ga", 0.9959, 0.7416, 0.3605], ["Ga", 0.2493, 0.4982, 0.3645], ["Ga", 0.5013, 0.2486, 0.3635], ["Ga", 0.7463, 0.9999, 0.3633], ["Ga", 0.492, 0.7422, 0.3602], ["Ga", 0.7456, 0.4921, 0.3624], ["As", 0.125, 0.125, 0.3163], ["As", 0.375, 0.375, 0.3163], ["As", 0.125, 0.625, 0.3163], ["As", 0.375, 0.875, 0.3163], ["As", 0.625, 0.125, 0.3163], ["As", 0.875, 0.375, 0.3163], ["As", 0.625, 0.625, 0.3163], ["As", 0.875, 0.875, 0.3163], ["Ga", 0.0, 0.0, 0.2711], ["Ga", 0.25, 0.25, 0.2711], ["Ga", 0.0, 0.5, 0.2711], ["Ga", 0.25, 0.75, 0.2711], ["Ga", 0.5, 0.0, 0.2711], ["Ga", 0.75, 0.25, 0.2711], ["Ga", 0.5, 0.5, 0.2711], ["Ga", 0.75, 0.75, 0.2711], ["As", 0.125, 0.375, 0.2259], ["As", 0.375, 0.125, 0.2259], ["As", 0.125, 0.875, 0.2259], ["As", 0.375, 0.625, 0.2259], ["As", 0.625, 0.375, 0.2259], ["As", 0.875, 0.125, 0.2259], ["As", 0.625, 0.875, 0.2259], ["As", 0.875, 0.625, 0.2259], ["Ga", 0.0, 0.25, 0.1807], ["Ga", 0.25, 0.0, 0.1807], ["Ga", 0.0, 0.75, 0.1807], ["Ga", 0.25, 0.5, 0.1807], ["Ga", 0.5, 0.25, 0.1807], ["Ga", 0.75, 0.0, 0.1807], ["Ga", 0.5, 0.75, 0.1807], ["Ga", 0.75, 0.5, 0.1807], ["As", 0.125, 0.125, 0.1356], ["As", 0.375, 0.375, 0.1356], ["As", 0.125, 0.625, 0.1356], ["As", 0.375, 0.875, 0.1356], ["As", 0.625, 0.125, 0.1356], ["As", 0.875, 0.375, 0.1356], ["As", 0.625, 0.625, 0.1356], ["As", 0.875, 0.875, 0.1356], ["Ga", 0.9968, 0.0056, 0.0902], ["Ga", 0.246, 0.2586, 0.0881], ["Ga", 0.9977, 0.5004, 0.0885], ["Ga", 0.2476, 0.7574, 0.0895], ["Ga", 0.4986, 0.0026, 0.0889], ["Ga", 0.7494, 0.2504, 0.0888], ["Ga", 0.4911, 0.506, 0.0904], ["Ga", 0.7475, 0.7535, 0.0908], ["As", 0.1248, 0.3888, 0.0382], ["As", 0.3673, 0.1258, 0.0431], ["As", 0.124, 0.8861, 0.0459], ["As", 0.3728, 0.637, 0.0423], ["As", 0.6204, 0.3848, 0.046], ["As", 0.8799, 0.1318, 0.042], ["As", 0.6292, 0.8795, 0.0437], ["As", 0.8738, 0.633, 0.0459], ["Ga", 0.0279, 0.2325, 0.9945], ["Ga", 0.2255, 0.0199, 0.9953], ["Ga", 0.9937, 0.7675, 0.0013], ["Ga", 0.2125, 0.5621, 0.9958], ["Ga", 0.4719, 0.2794, 0.0065], ["Ga", 0.7863, 0.9737, 0.0005], ["Ga", 0.5262, 0.7367, 0.9987], ["Ga", 0.7292, 0.5299, 0.0029], ["Zr", 0.288, 0.0358, 0.6984], ["O", 0.3361, 0.3847, 0.8669], ["O", 0.8726, 0.9778, 0.5583], ["Ti", 0.6077, 0.9905, 0.7324], ["O", 0.6512, 0.8065, 0.5401], ["O", 0.6938, 0.7099, 0.8375], ["O", 0.7846, 0.3643, 0.5639], ["O", 0.6548, 0.1375, 0.7011], ["O", 0.0188, 0.5167, 0.5027], ["O", 0.1205, 0.0514, 0.569], ["Ti", 0.6944, 0.2652, 0.8515], ["O", 0.0902, 0.3182, 0.8687], ["Ti", 0.232, 0.5965, 0.6468], ["Ti", 0.0187, 0.9838, 0.6731], ["Zr", 0.7003, 0.63, 0.7118], ["O", 0.1362, 0.0677, 0.8673], ["Ti", 0.7232, 0.8568, 0.804], ["O", 0.2672, 0.2494, 0.6174], ["O", 0.0989, 0.9088, 0.8129], ["O", 0.2095, 0.8138, 0.8942], ["Zr", 0.4902, 0.7297, 0.8006], ["O", 0.5888, 0.8884, 0.6905], ["O", 0.767, 0.7649, 0.9092], ["O", 0.7215, 0.1802, 0.8049], ["O", 0.4898, 0.3015, 0.7521], ["O", 0.8947, 0.3632, 0.6528], ["O", 0.3368, 0.7806, 0.7778], ["O", 0.894, 0.8714, 0.9739], ["O", 0.3276, 0.9009, 0.4788], ["O", 0.4394, 0.0983, 0.6514], ["O", 0.1445, 0.9012, 0.7168], ["O", 0.712, 0.9467, 0.8557], ["O", 0.2537, 0.6402, 0.7029], ["O", 0.9957, 0.7561, 0.5542], ["Ti", 0.9286, 0.7323, 0.6672], ["Ti", 0.8017, 0.9201, 0.9105], ["O", 0.6234, 0.06, 0.5756], ["O", 0.2327, 0.255, 0.8013], ["O", 0.1641, 0.4214, 0.6665], ["O", 0.7578, 0.9864, 0.7601], ["O", 0.0843, 0.7193, 0.7595], ["O", 0.4483, 0.1363, 0.8175], ["O", 0.7225, 0.0077, 0.9473], ["O", 0.4103, 0.3048, 0.4709], ["O", 0.5155, 0.4996, 0.5081], ["O", 0.8017, 0.6808, 0.6399], ["Ti", 0.4659, 0.8049, 0.6591], ["O", 0.4449, 0.6931, 0.5466], ["O", 0.9969, 0.5291, 0.9193], ["O", 0.872, 0.6564, 0.7174], ["Ti", 0.3032, 0.716, 0.5652], ["Ti", 0.6813, 0.225, 0.5675], ["O", 0.4698, 0.5596, 0.7874], ["Ti", 0.0817, 0.8952, 0.8703], ["O", 0.7952, 0.4264, 0.966], ["O", 0.2063, 0.6803, 0.5111], ["O", 0.9162, 0.5785, 0.8159], ["Ti", 0.9292, 0.3968, 0.5374], ["Ti", 0.5313, 0.5061, 0.6443], ["O", 0.9458, 0.989, 0.8936], ["Ti", 0.8464, 0.6605, 0.8593], ["O", 0.9058, 0.0948, 0.6602], ["Ti", 0.8781, 0.4216, 0.9195], ["Ti", 0.6083, 0.654, 0.5337], ["O", 0.9559, 0.5157, 0.5797], ["O", 0.8509, 0.2297, 0.7303], ["O", 0.1849, 0.6016, 0.5869], ["Zr", 0.1224, 0.0976, 0.8033], ["O", 0.6849, 0.4888, 0.6633], ["Ti", 0.3679, 0.1939, 0.7745], ["Ti", 0.8145, 0.2197, 0.6701], ["O", 0.711, 0.2285, 0.6257], ["O", 0.5363, 0.2796, 0.5594], ["O", 0.243, 0.8635, 0.562], ["O", 0.3573, 0.4932, 0.6403], ["O", 0.3538, 0.8639, 0.6949], ["Ti", 0.0198, 0.5653, 0.7719], ["O", 0.4889, 0.341, 0.6628], ["Ti", 0.55, 0.0384, 0.8478], ["Ti", 0.9963, 0.8674, 0.7609], ["O", 0.0738, 0.9352, 0.5044], ["O", 0.836, 0.2927, 0.8797], ["O", 0.7768, 0.5442, 0.8894], ["Ti", 0.5094, 0.2049, 0.6944], ["O", 0.4717, 0.7353, 0.8637], ["O", 0.8769, 0.3628, 0.4781], ["O", 0.614, 0.3919, 0.8321], ["Ti", 0.2319, 0.9838, 0.5239], ["O", 0.637, 0.6554, 0.4723], ["O", 0.5187, 0.5175, 0.9086], ["Zr", 0.7755, 0.519, 0.6032], ["O", 0.6452, 0.7453, 0.7593], ["Ti", 0.3824, 0.4439, 0.9175], ["O", 0.264, 0.5438, 0.94], ["Ti", 0.0657, 0.6219, 0.546], ["O", 0.9834, 0.4559, 0.7298], ["Zr", 0.9947, 0.1803, 0.888], ["O", 0.9593, 0.165, 0.82], ["O", 0.214, 0.1476, 0.4981], ["O", 0.606, 0.1607, 0.8805], ["O", 0.289, 0.3642, 0.5424], ["Zr", 0.7081, 0.9651, 0.5252], ["O", 0.1216, 0.1195, 0.9704], ["O", 0.8822, 0.8241, 0.8001], ["Ti", 0.1148, 0.6345, 0.9071], ["O", 0.4082, 0.3354, 0.9592], ["Ti", 0.3073, 0.3357, 0.6596], ["O", 0.5835, 0.5355, 0.5927], ["O", 0.2571, 0.0649, 0.7612], ["O", 0.3166, 0.9388, 0.957], ["O", 0.14, 0.4825, 0.7902], ["Ti", 0.5611, 0.4321, 0.78], ["O", 0.1744, 0.5586, 0.8645], ["O", 0.5348, 0.6556, 0.6741], ["O", 0.6367, 0.6353, 0.974], ["O", 0.5739, 0.0041, 0.4891], ["O", 0.7533, 0.5999, 0.5486], ["O", 0.1079, 0.6774, 0.9731], ["O", 0.6783, 0.4914, 0.7486], ["Ti", 0.1946, 0.4015, 0.839], ["O", 0.353, 0.0736, 0.5582], ["O", 0.8255, 0.8777, 0.4755], ["O", 0.0318, 0.2893, 0.5524], ["O", 0.7438, 0.1686, 0.5137], ["O", 0.0055, 0.873, 0.6306], ["Ti", 0.4358, 0.3634, 0.5227], ["O", 0.5613, 0.9257, 0.7948], ["O", 0.4435, 0.9691, 0.8811], ["O", 0.4633, 0.0744, 0.7338], ["Ti", 0.0096, 0.4572, 0.6751], ["O", 0.3214, 0.2274, 0.7054], ["O", 0.4748, 0.8889, 0.6101], ["Ti", 0.2363, 0.7705, 0.734], ["Ti", 0.8507, 0.1297, 0.7726], ["O", 0.9967, 0.0377, 0.7558], ["Zr", 0.1917, 0.2194, 0.5599], ["O", 0.4848, 0.772, 0.9427], ["O", 0.9677, 0.2798, 0.9424], ["Ti", 0.0111, 0.9215, 0.5664], ["O", 0.1502, 0.0704, 0.663], ["O", 0.9959, 0.747, 0.8792], ["O", 0.3325, 0.7166, 0.6281], ["Ti", 0.3679, 0.859, 0.9128], ["Ti", 0.4702, 0.043, 0.5963], ["O", 0.045, 0.6176, 0.6587], ["Zr", 0.6045, 0.6677, 0.9027], ["O", 0.925, 0.867, 0.706]]}, "structure_after_r2scan": {"lattice_angstrom": [[11.336, 0.0, 0.0], [0.0, 11.336, 0.0], [0.0, 0.0, 31.36]], "sites_fractional": [["Ga", 0.9738, 0.9529, 0.4571], ["Ga", 0.2758, 0.241, 0.4531], ["Ga", 0.9791, 0.4773, 0.4474], ["Ga", 0.2566, 0.7676, 0.4599], ["Ga", 0.4711, 0.9792, 0.4496], ["Ga", 0.7743, 0.2525, 0.462], ["Ga", 0.5352, 0.5358, 0.449], ["Ga", 0.7452, 0.7658, 0.4454], ["As", 0.1331, 0.3679, 0.4107], ["As", 0.3718, 0.1163, 0.4025], ["As", 0.1176, 0.8614, 0.4083], ["As", 0.3734, 0.6321, 0.411], ["As", 0.633, 0.3704, 0.4124], ["As", 0.8802, 0.1178, 0.413], ["As", 0.6123, 0.8769, 0.4014], ["As", 0.8717, 0.6247, 0.4066], ["Ga", 0.0013, 0.2461, 0.3644], ["Ga", 0.2408, 0.9923, 0.3616], ["Ga", 0.9979, 0.7443, 0.3606], ["Ga", 0.2506, 0.5011, 0.3641], ["Ga", 0.5028, 0.2514, 0.3634], ["Ga", 0.7496, 0.0042, 0.363], ["Ga", 0.4945, 0.7453, 0.3601], ["Ga", 0.7471, 0.495, 0.3624], ["As", 0.125, 0.125, 0.3163], ["As", 0.375, 0.375, 0.3163], ["As", 0.125, 0.625, 0.3163], ["As", 0.375, 0.875, 0.3163], ["As", 0.625, 0.125, 0.3163], ["As", 0.875, 0.375, 0.3163], ["As", 0.625, 0.625, 0.3163], ["As", 0.875, 0.875, 0.3163], ["Ga", 0.0, 0.0, 0.2711], ["Ga", 0.25, 0.25, 0.2711], ["Ga", 0.0, 0.5, 0.2711], ["Ga", 0.25, 0.75, 0.2711], ["Ga", 0.5, 0.0, 0.2711], ["Ga", 0.75, 0.25, 0.2711], ["Ga", 0.5, 0.5, 0.2711], ["Ga", 0.75, 0.75, 0.2711], ["As", 0.125, 0.375, 0.2259], ["As", 0.375, 0.125, 0.2259], ["As", 0.125, 0.875, 0.2259], ["As", 0.375, 0.625, 0.2259], ["As", 0.625, 0.375, 0.2259], ["As", 0.875, 0.125, 0.2259], ["As", 0.625, 0.875, 0.2259], ["As", 0.875, 0.625, 0.2259], ["Ga", 0.0, 0.25, 0.1807], ["Ga", 0.25, 0.0, 0.1807], ["Ga", 0.0, 0.75, 0.1807], ["Ga", 0.25, 0.5, 0.1807], ["Ga", 0.5, 0.25, 0.1807], ["Ga", 0.75, 0.0, 0.1807], ["Ga", 0.5, 0.75, 0.1807], ["Ga", 0.75, 0.5, 0.1807], ["As", 0.125, 0.125, 0.1356], ["As", 0.375, 0.375, 0.1356], ["As", 0.125, 0.625, 0.1356], ["As", 0.375, 0.875, 0.1356], ["As", 0.625, 0.125, 0.1356], ["As", 0.875, 0.375, 0.1356], ["As", 0.625, 0.625, 0.1356], ["As", 0.875, 0.875, 0.1356], ["Ga", 0.9994, 0.003, 0.0896], ["Ga", 0.2481, 0.2555, 0.089], ["Ga", 0.0005, 0.4977, 0.0893], ["Ga", 0.2503, 0.7553, 0.0895], ["Ga", 0.5006, 0.9994, 0.0893], ["Ga", 0.7521, 0.2478, 0.0892], ["Ga", 0.4929, 0.5039, 0.0907], ["Ga", 0.7491, 0.752, 0.0911], ["As", 0.1291, 0.3851, 0.0392], ["As", 0.3661, 0.1194, 0.0436], ["As", 0.1281, 0.8832, 0.0444], ["As", 0.3754, 0.6336, 0.0421], ["As", 0.623, 0.3806, 0.0468], ["As", 0.8818, 0.1292, 0.041], ["As", 0.6313, 0.8771, 0.0431], ["As", 0.8767, 0.6296, 0.047], ["Ga", 0.0333, 0.2305, 0.9956], ["Ga", 0.227, 0.019, 0.9931], ["Ga", 0.9971, 0.7595, 0.002], ["Ga", 0.2154, 0.5555, 0.9965], ["Ga", 0.4728, 0.2736, 0.0097], ["Ga", 0.79, 0.9681, 0.0001], ["Ga", 0.5316, 0.7303, 0.999], ["Ga", 0.7339, 0.5241, 0.0046], ["Zr", 0.2947, 0.0373, 0.6987], ["O", 0.3515, 0.375, 0.8708], ["O", 0.8756, 0.9931, 0.5571], ["Ti", 0.6188, 0.991, 0.7314], ["O", 0.6498, 0.821, 0.5372], ["O", 0.7201, 0.698, 0.8386], ["O", 0.7893, 0.3798, 0.5649], ["O", 0.6574, 0.1414, 0.7006], ["O", 0.0228, 0.5271, 0.5012], ["O", 0.1218, 0.064, 0.5694], ["Ti", 0.7046, 0.2496, 0.8549], ["O", 0.1013, 0.3056, 0.8681], ["Ti", 0.2334, 0.5969, 0.644], ["Ti", 0.0236, 0.9869, 0.6772], ["Zr", 0.7047, 0.6117, 0.7099], ["O", 0.1528, 0.0594, 0.8695], ["Ti", 0.7388, 0.8324, 0.8058], ["O", 0.2564, 0.2594, 0.6218], ["O", 0.1095, 0.9044, 0.8141], ["O", 0.2241, 0.8003, 0.895], ["Zr", 0.5057, 0.7181, 0.7996], ["O", 0.5965, 0.8842, 0.6912], ["O", 0.7828, 0.7454, 0.9119], ["O", 0.7264, 0.1481, 0.8124], ["O", 0.4978, 0.292, 0.7543], ["O", 0.911, 0.3649, 0.6675], ["O", 0.3552, 0.7728, 0.7759], ["O", 0.9002, 0.8658, 0.9744], ["O", 0.3305, 0.9143, 0.4782], ["O", 0.4424, 0.1026, 0.6511], ["O", 0.1556, 0.8974, 0.7168], ["O", 0.731, 0.9294, 0.8577], ["O", 0.2712, 0.6443, 0.6995], ["O", 0.0001, 0.7704, 0.553], ["Ti", 0.9407, 0.7425, 0.6566], ["Ti", 0.8199, 0.9042, 0.9124], ["O", 0.625, 0.0727, 0.5752], ["O", 0.2499, 0.2405, 0.8054], ["O", 0.164, 0.4418, 0.6715], ["O", 0.7679, 0.9816, 0.757], ["O", 0.105, 0.7116, 0.7612], ["O", 0.4689, 0.1174, 0.8177], ["O", 0.7339, 0.9965, 0.9452], ["O", 0.4155, 0.306, 0.4725], ["O", 0.5101, 0.5099, 0.5066], ["O", 0.8143, 0.708, 0.6257], ["Ti", 0.4732, 0.8043, 0.6578], ["O", 0.4376, 0.7175, 0.5373], ["O", 0.9797, 0.5448, 0.911], ["O", 0.8774, 0.6156, 0.6974], ["Ti", 0.3044, 0.7307, 0.5639], ["Ti", 0.6914, 0.2381, 0.5696], ["O", 0.4878, 0.5473, 0.7856], ["Ti", 0.0981, 0.8933, 0.8719], ["O", 0.8077, 0.421, 0.969], ["O", 0.2048, 0.6946, 0.5094], ["O", 0.9447, 0.5745, 0.8231], ["Ti", 0.9328, 0.4087, 0.5368], ["Ti", 0.5308, 0.5162, 0.6393], ["O", 0.9609, 0.9828, 0.8957], ["Ti", 0.8719, 0.6358, 0.8703], ["O", 0.9091, 0.0964, 0.6675], ["Ti", 0.8809, 0.4141, 0.9207], ["Ti", 0.5993, 0.6703, 0.5294], ["O", 0.9542, 0.5337, 0.5767], ["O", 0.8482, 0.2247, 0.7382], ["O", 0.189, 0.6111, 0.5842], ["Zr", 0.1328, 0.0913, 0.8052], ["O", 0.6881, 0.4951, 0.6538], ["Ti", 0.3855, 0.1785, 0.7768], ["Ti", 0.8195, 0.2238, 0.676], ["O", 0.733, 0.2327, 0.6271], ["O", 0.5485, 0.3011, 0.5629], ["O", 0.2427, 0.8767, 0.5626], ["O", 0.3576, 0.4886, 0.6354], ["O", 0.3619, 0.8665, 0.6925], ["Ti", 0.064, 0.5621, 0.7842], ["O", 0.4927, 0.3496, 0.6659], ["Ti", 0.5766, 0.0241, 0.849], ["Ti", 0.0135, 0.8594, 0.7596], ["O", 0.0783, 0.9491, 0.5035], ["O", 0.846, 0.2771, 0.8836], ["O", 0.7682, 0.5218, 0.8908], ["Ti", 0.5099, 0.211, 0.6939], ["O", 0.4916, 0.7119, 0.8623], ["O", 0.8802, 0.3714, 0.4778], ["O", 0.6317, 0.3761, 0.831], ["Ti", 0.2366, 0.9961, 0.5224], ["O", 0.6259, 0.6691, 0.4685], ["O", 0.5265, 0.5052, 0.9146], ["Zr", 0.7742, 0.5506, 0.5952], ["O", 0.6634, 0.724, 0.7591], ["Ti", 0.3876, 0.4387, 0.9219], ["O", 0.2674, 0.5424, 0.9403], ["Ti", 0.0696, 0.6356, 0.5435], ["O", 0.0062, 0.4706, 0.7418], ["Zr", 0.0106, 0.1714, 0.8926], ["O", 0.9699, 0.1481, 0.8231], ["O", 0.2174, 0.1579, 0.4994], ["O", 0.6125, 0.1499, 0.8843], ["O", 0.2976, 0.3694, 0.5445], ["Zr", 0.7115, 0.9788, 0.5241], ["O", 0.1192, 0.1154, 0.9669], ["O", 0.8969, 0.8169, 0.795], ["Ti", 0.1286, 0.6364, 0.907], ["O", 0.3985, 0.3333, 0.9649], ["Ti", 0.2991, 0.347, 0.6635], ["O", 0.5765, 0.5739, 0.5892], ["O", 0.2661, 0.0583, 0.7619], ["O", 0.3248, 0.9416, 0.9556], ["O", 0.1901, 0.4714, 0.7919], ["Ti", 0.5767, 0.4188, 0.7794], ["O", 0.1768, 0.55, 0.8655], ["O", 0.5393, 0.6514, 0.6752], ["O", 0.6443, 0.6305, 0.9752], ["O", 0.5822, 0.0241, 0.4863], ["O", 0.7476, 0.6074, 0.538], ["O", 0.1058, 0.6642, 0.9726], ["O", 0.6896, 0.4673, 0.7428], ["Ti", 0.2159, 0.3837, 0.841], ["O", 0.3571, 0.0828, 0.5593], ["O", 0.8278, 0.8868, 0.4749], ["O", 0.0374, 0.3042, 0.5531], ["O", 0.7483, 0.1831, 0.5151], ["O", 0.0098, 0.8874, 0.6298], ["Ti", 0.4424, 0.3703, 0.5235], ["O", 0.5825, 0.9082, 0.7958], ["O", 0.4658, 0.95, 0.88], ["O", 0.4704, 0.0692, 0.7338], ["Ti", 0.9992, 0.4856, 0.6859], ["O", 0.3279, 0.2273, 0.7064], ["O", 0.4852, 0.8917, 0.6098], ["Ti", 0.2528, 0.7682, 0.7324], ["Ti", 0.8586, 0.1138, 0.7758], ["O", 0.0071, 0.0307, 0.7545], ["Zr", 0.1942, 0.2297, 0.5622], ["O", 0.4912, 0.7628, 0.9425], ["O", 0.9866, 0.2895, 0.9431], ["Ti", 0.0145, 0.936, 0.5653], ["O", 0.1518, 0.0732, 0.6657], ["O", 0.0102, 0.7509, 0.8817], ["O", 0.3453, 0.7151, 0.6251], ["Ti", 0.3801, 0.8539, 0.914], ["Ti", 0.4752, 0.0472, 0.5966], ["O", 0.0613, 0.6338, 0.6544], ["Zr", 0.6174, 0.6514, 0.9037], ["O", 0.9386, 0.846, 0.7052]]}, "definitions": "The barrier for holes is the channel's valence edge less the insulator's, and that for electrons is the insulator's conduction edge less the channel's. By our own rule, the glass's valence edge passes over one filled level for every 20 anions, which in oxides usually puts it 0.2 to 0.7 eV under the highest, and with nitrogen can put it further. Its conduction edge passes over up to as many empty levels that are spread over fewer than ten atoms.", "run_times": ["r²SCAN and HSE06 on the channel's crystal in our DFT code (8 atoms): 46 s on 16 vCPUs (Intel Xeon).", "melt, quench and vibrations of the glass with PET-MAD, 6 runs (105 atoms): 916 to 2,461 s each on 4 vCPUs (AMD EPYC, Intel Xeon).", "r²SCAN relaxation of the glass in our DFT code, 6 runs (105 atoms): 199 to 940 s each on 16 vCPUs (AMD EPYC, Intel Xeon).", "levels of the glass in our DFT code, once with HSE06 and twice with dielectric-dependent PBE0, 6 runs (105 atoms): 274 to 733 s each on 16 vCPUs (AMD EPYC, Intel Xeon).", "melt and quench of the insulator on the channel with PET-MAD, 10 runs (235 atoms): 598 to 2,184 s each on 16 vCPUs (AMD EPYC, Intel Xeon).", "r²SCAN relaxation of the stack in our DFT code, 10 runs (235 atoms): 234 to 492 s each on 16 vCPUs (AMD EPYC, Intel Xeon)."]}